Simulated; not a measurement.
{"formula": "Nb3AlC", "space_group": "Cmcm", "property": "relaxed structure and formation energy", "method": {"name": "r²SCAN", "program": "dft", "known_error": "On alloys and other crystals with few anions or none in our tests, it missed measured formation enthalpies by 0.05 eV per atom and volumes by 1.5% on average. Its competing phases and elements may have used one too. Put on one zero, their energies agreed within 0.13 meV per atom in nine of ten, but about one magnetic run in fifty ended in another state."}, "notes": ["A learned potential took the relaxation's first steps, and DFT finished it. No distortion of lower symmetry was looked for, except any that an order of spins or orbitals brings, so the crystal may be unstable against one.", "The hull is built from a list of measured and predicted phases of these elements, in the same method. Most of those were relaxed by a learned potential and then loosely by DFT, which in a few left the potential's cell as it was.", "In our tests the cohesive energies of 22 transition metals missed by 0.4 eV per atom on average, and a compound carries its elements' errors in proportion.", "The states at the Fermi level are averaged over about 0.1 eV.", "A label such as Nb1 counts that element's sites, in the structure's order.", "The formation energy is relative to bcc Nb, fcc Al and graphite.", "Our list of phases has no other structure of this formula, so none was compared."], "structure": {"cell": {"a": 3.247, "b": 10.867, "c": 8.532}, "sites": [["Nb", "4c", 0, 0.0462, 0.25], ["Nb", "8f", 0, 0.3687, 0.0468], ["Al", "4c", 0, 0.7453, 0.25], ["C", "4a", 0, 0, 0]], "relaxed_in": "r²SCAN", "before_relaxation": {"source": "a calculated one from the Alexandria database", "space_group": "Cmcm", "cell": {"a": 3.258, "b": 10.939, "c": 8.569}, "sites": [["Nb", "4c", 0, 0.0465, 0.25], ["Nb", "8f", 0, 0.3686, 0.0456], ["Al", "4c", 0, 0.7456, 0.25], ["C", "4a", 0, 0, 0]]}}, "values": {"formation_energy_eV_per_atom": -0.523, "energy_above_hull_meV_per_atom": 5, "cohesive_energy_eV_per_atom": 6.62, "band_gap_eV": 0.0, "states_at_fermi_level_per_eV_per_atom": 0.41, "unenhanced_sommerfeld_coefficient_mJ_per_K2_per_mol_of_atoms": 0.96, "density_g_per_cm3": 7.01, "volume_Å3_per_atom": 15.05, "magnetic_order": "none", "dimensions_of_bonding": 3, "is_polar": false, "nearest_neighbours_Å": {"Nb–C": 2.19, "Nb–Al": 2.71}, "neighbours": {"Nb1": "2 C at 2.19 Å (154° apart), 3 Al (2 at 2.71 and 1 at 3.27 Å) and 10 Nb (4 at 3.06, 4 at 3.15 and 2 at 3.25 Å)", "Nb2": "2 C at 2.20 Å (95° apart), 3 Al (2 at 2.73 and 1 at 2.82 Å) and 10 Nb at 2.96 to 3.47 Å", "Al": "9 Nb (8 at 2.71 to 2.82 and 1 at 3.27 Å) and 2 Al at 3.25 Å", "C": "6 Nb (2 at 2.19 and 4 at 2.20 Å) [CNb₆ octahedron, angles 85 to 95°]"}, "lowest_mixture_of_other_formulas": [{"formula": "Nb2C", "space_group": "Pnma", "share_of_atoms": 0.4, "formation_energy_eV_per_atom": -0.591, "structure_is_from": "the Materials Project"}, {"formula": "Nb3Al2C", "space_group": "P4_132", "share_of_atoms": 0.4, "formation_energy_eV_per_atom": -0.555, "structure_is_from": "the Materials Project"}, {"formula": "Nb2Al", "space_group": "P4_2/mnm", "share_of_atoms": 0.2, "formation_energy_eV_per_atom": -0.349, "structure_is_from": "the Materials Project"}], "energy_above_that_mixture_meV_per_atom": 5}, "notes_on_the_results": {"notes": ["The relaxed crystal is itself among the listed phases, one from Alexandria.", "No lower state came from starting with parallel spins."]}, "run_times": {"relaxation_and_ground_state": ["The learned potential PET-MAD, first guess at the structure, which DFT may not use (10 atoms): 11 s on 4 vCPUs (Intel Xeon).", "r²SCAN single point, 3 runs (10 atoms): from 8 s (80 k-points, spin-polarised) to 17 s (600 k-points) on 4 vCPUs, summing to 41 s.", "r²SCAN single point, 2 runs (10 atoms, 288 k-points, light settings): 4 s and 5 s (spin-polarised) on 16 vCPUs (AMD EPYC).", "r²SCAN relaxation (10 atoms, 288 k-points, 7 steps): 25 s on 4 vCPUs (Intel Xeon 6975P-C).", "r²SCAN single point with band energies (10 atoms, 288 k-points, bands at 238 k-points): 31 s on 4 vCPUs (Intel Xeon Platinum 8175M).", "Together these used 9.6 vCPU-minutes."]}}